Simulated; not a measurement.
{"formula": "WNi4P16", "space_group": "C2/c", "property": "band gap", "method": {"name": "HSE06, without phonons or spin–orbit coupling, but for the values that name the coupling", "program": "dft", "known_error": "In our tests HSE06 closed several narrow gaps, of up to 0.3 eV, and an optical one of 0.75 eV. A zero can also be false where the real crystal has a lower symmetry."}, "values": {"band_gap_eV": 0.0, "band_gap_with_spin_orbit_eV": 0.0}, "structure": {"cell": {"a": 19.624, "b": 5.683, "c": 11.118, "beta": 101}, "sites": [["W", "4e", 0, 0.1051, 0.25], ["Ni", "8f", 0.1062, 0.4048, 0.5748], ["Ni", "8f", 0.2495, 0.056, 0.1286], ["P", "8f", 0.0038, 0.2373, 0.6068], ["P", "8f", 0.0617, 0.4482, 0.3684], ["P", "8f", 0.0622, 0.2184, 0.0805], ["P", "8f", 0.1209, 0.0046, 0.8397], ["P", "8f", 0.141, 0.3727, 0.7812], ["P", "8f", 0.1419, 0.0389, 0.543], ["P", "8f", 0.2132, 0.4355, 0.0542], ["P", "8f", 0.2211, 0.1622, 0.3123]], "relaxed_in": "r²SCAN", "starting_structure": "a calculated one from the Materials Project"}, "ground_state": {"method": "r²SCAN", "program": "dft", "energy_above_hull_meV_per_atom": 12, "band_gap_eV": 0.0, "band_gap_with_spin_orbit_eV": 0.0, "magnetic_order": "none"}, "notes_on_the_results": {"notes": ["When HSE06 is made self-consistent with spin–orbit coupling, there is still no gap."]}, "run_times": {"this_property": ["HSE06 single point with band energies (42 atoms, 30 k-points, bands at 11 k-points): 13 min on 32 vCPUs (AMD EPYC).", "r²SCAN+SOC single point with band energies (42 atoms, 60 k-points, with a search for the band edges over many further k-points): 3.0 min on 16 vCPUs (AMD EPYC).", "HSE06+SOC single point with band energies (42 atoms, 30 k-points, bands at 5 k-points): 11 min on 16 vCPUs (AMD EPYC).", "Together these used 11 vCPU-hours."]}}